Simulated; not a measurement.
{"step": "CHNH* → CNH* + H*", "face": "CoAl(110)", "about": "Part of a network of reactions for the thermal atomic layer deposition of CoAl on itself. The slab was cut from the crystal at rev-vdW-DF2's lattice (a = 2.839 Å), and is 6.2 Å thick, with its lowest 50% of atoms held and Al and Co outermost. It's the face that NiAl and RhAl have lowest in rev-vdW-DF2, and its surface energy is 5% above that of CoAl's own lowest, (210), at the middle of the film's range of chemical potentials. In rev-vdW-DF2's tests of this slab with Cl, CO and an adatom, a finer k-mesh than the energies' moved an energy of adsorption by up to 0.02 eV (0.8%), a wider cell (where the site was the same) by 0.006 eV (0.3%), and more held layers by 0.04 eV (1.9%), where the percentages are of those energies' mean size. The clean slab has no moment in rev-vdW-DF2, but r²SCAN+rVV10 has a magnetic state that is 41 meV an atom lower, which isn't used.", "method": "Plane-wave PAW DFT in our DFT code. rev-vdW-DF2 made the structures and vibrations, from starts that learned potentials proposed, and r²SCAN+rVV10, optB88-vdW and RPBE are single points on those structures. optB88-vdW is close kin to rev-vdW-DF2, so their agreement shows little, and RPBE has no dispersion, so it binds large fragments too weakly. A star marks what is adsorbed. Each fragment is alone in its cell on a clean face, where a film that grows is crowded and rough. Energies are electronic, with no zero-point energy unless they say so. The slab is Al32Co32, with its lowest 32 atoms held, in a cell of 0.91 nm² by 22.5 Å, with a dipole correction. Its k-mesh is 2×2 shifted for structures and 3×3 shifted for energies, which are extrapolated from a Gaussian smearing of 0.2 eV. Each energy had a search for lower electronic states. rev-vdW-DF2's also tested for a magnet, and the other methods have spin only where it found one. Wavenumbers are with the slab held still, so by the reduced mass the stretch of a bond to one of its atoms is too low, by up to about half where that atom is much the lighter. Reactants and products are each at their lowest found, and apart, from runs that aren't among those timed here. Atoms count as bonded within 1.22 times the sum of their covalent radii plus 0.1 Å, and hollows of different stacking aren't told apart.", "search": "The learned potential PET-MAD began 18 scans and 40 guesses with the bonds half made, and refined the lowest, which it also tried at 24 other places. Another learned potential climbed from 32 copies of the lowest tops. DFT tried 2 of the lowest paths, and a lower one may exist. Moves between sites and conformers are taken to be faster than the step. One calculator jumped between all these structures, which is the likely cause of any warning on its trajectory's energy.", "known_errors": ["Against 15 barriers of small molecules on Ru, Rh, Ir and NiAl, derived from measurements (three are those of functionals that match molecular beams, one of them RPBE), the mean absolute error was 0.41 eV (46% of the mean size) in rev-vdW-DF2, 0.50 (55%) in r²SCAN+rVV10, 0.35 (39%) in optB88-vdW and 0.16 (18%) in RPBE. On average rev-vdW-DF2 put the 7 from the gas 0.56 eV (77%) too low, the 5 splittings on the surface 0.29 eV (31%) too low and the 3 recombinations 0.28 eV (22%) too high. In rev-vdW-DF2, 29 differences between them of over 0.2 eV (0.87 on average) were 58% off, and 86% had the right sign. So rev-vdW-DF2 missed our pass mark (0.2 eV and 25%, with differences under 50% off and 85% right in sign). RPBE met it. Trends between faces are barely tested. No measured case had a halogen, a precursor or a large ligand, or was on Mo or a silicide.", "A random 162 steps were searched again on PET-MAD alone, about three times as hard and from another seed. In rev-vdW-DF2 its top was over 0.1 eV lower (about 14% of a typical barrier) in 24, and that much higher in 11. Only 10 of the lower ones were converged saddles that lead to the products, and those were at most 0.5 eV lower.", "As a test of the program alone, VASP made r²SCAN+rVV10 single points on the same structures for 1099 steps of smaller fragments without spin. Its barriers differed from our DFT code's by a mean 0.004 eV (0.6% of their mean size), and by at most 0.03."], "outcome": "The top is a saddle that was converged on DFT's forces, with a negative curvature along its mode. DFT relaxations from its two sides gave the structures before and after it. Those could stop at 0.05 eV/Å, so either may be a shelf and no true minimum.", "top_above_the_reactants_eV": {"rev-vdW-DF2": 0.99, "r²SCAN+rVV10": 1.05, "optB88-vdW": 1.03, "RPBE": 1.04, "range": "0.06 eV, 6% of their mean size (0.06 eV without RPBE)"}, "reaction_energy_eV": {"rev-vdW-DF2": -0.01, "r²SCAN+rVV10": -0.09, "optB88-vdW": 0.06, "RPBE": -0.05, "range": "0.15 eV, of values near zero (0.15 eV without RPBE)", "signs": "differ"}, "rates": {"about": "By transition-state theory, at kT/h over the highest in free energy of the top and the two sides, with no tunnelling, diffusion or count of equivalent paths. Where two fragments meet, a constant is per site, and is to be multiplied by both coverages. The adsorbate's atoms vibrate harmonically on a rigid slab, with imaginary modes and those under 50 cm⁻¹ raised to that, which understates the entropy of what is loosely bound.", "°C": [200, 300, 400], "forward": {"rev-vdW-DF2_zero_point_change_to_the_top_eV": -0.15, "rev-vdW-DF2_prefactor_over_the_top_at_300_°C_per_s": "1.0e+13", "log10_rate_constant_per_s": {"rev-vdW-DF2": [4.0, 5.7, 6.8], "r²SCAN+rVV10": [3.4, 5.1, 6.4], "optB88-vdW": [3.6, 5.3, 6.5], "RPBE": [3.4, 5.2, 6.4], "range": [0.6, 0.6, 0.4], "range_without_RPBE": [0.6, 0.6, 0.4]}}, "backward": {"rev-vdW-DF2_zero_point_change_to_the_top_eV": 0.03, "rev-vdW-DF2_prefactor_over_the_top_at_300_°C_per_s": "1.3e+12", "log10_rate_constant_per_s": {"rev-vdW-DF2": [1.2, 3.1, 4.4], "r²SCAN+rVV10": [-0.3, 1.8, 3.3], "optB88-vdW": [1.4, 3.3, 4.6], "RPBE": [0.1, 2.2, 3.6], "range": [1.7, 1.5, 1.3], "range_without_RPBE": [1.7, 1.5, 1.3]}}}, "in_rev-vdW-DF2": {"apart": {"CHNH*": "C to 1 Al and 2 Co; N to 1 Al and 1 Co", "CNH*": "C to 2 Al and 2 Co; N to 1 Co", "H*": "H to 2 Co"}, "along_the_path": {"before": {"eV_against_the_top_on_the_structures_mesh": -0.04, "parting_C1–H2_Å": 1.24, "bonded": "C to 1 Al and 2 Co; H to 1 Co; N to 1 Al and 1 Co"}, "top": {"eV_against_the_top_on_the_structures_mesh": 0.0, "parting_C1–H2_Å": 1.46, "bonded": "C to 1 Al and 2 Co; H to 1 Co; N to 1 Al and 1 Co"}, "after": {"eV_against_the_top_on_the_structures_mesh": -0.72, "parting_C1–H2_Å": 2.79, "bonded": "C to 2 Al and 2 Co; H to 1 Al and 2 Co; N to 1 Al and 1 Co"}}, "at_the_top": {"bonds_to_the_slab_Å": {"C1–Co(s)": [1.9, 2.0], "C1–Al(s)": [2.06], "H2–Co(s)": [1.53], "N3–Al(s)": [1.99], "N3–Co(s)": [2.05]}, "own_bonds_Å": {"C1–N3": 1.38, "N3–H4": 1.02}, "bader_charge_e": -1.36, "bader_charges_e": {"C1": -0.39, "H2": -0.04, "N3": -1.32, "H4": 0.39}, "work_function_eV": {"clean": 5.0, "with_it": 4.59}, "d_band_centre_of_the_bonded_atoms_when_clean_eV": -0.72, "largest_move_of_a_slab_atom_Å": 0.24, "wavenumbers_cm-1": "645i 265 300 399 409 466 659 711 1146 1171 1849 3358", "structure_Å": "C1 0.00 0.00 1.15; H2 1.12 0.92 1.33; N3 0.48 -1.23 1.56; H4 0.03 -1.71 2.35; Al(s) -1.58 0.92 0.20; Co(s) 0.99 0.91 -0.19; Co(s) -0.61 -1.37 -0.17; Al(s) 1.90 -1.54 0.20"}}, "run_times": ["a search for a fragment's poses with the learned potential PET-MAD (68 atoms): 117 s on 16 vCPUs (AMD EPYC).", "a search for a step's saddles with the learned potential PET-MAD (68 atoms): 517 s on 16 vCPUs (AMD EPYC).", "rev-vdW-DF2 search for a saddle and its ends in our DFT code, with the learned potential PET-MAD choosing the steps (68 atoms): 500 s on 16 vCPUs (AMD EPYC).", "rev-vdW-DF2 relaxation of a slab in our DFT code (64 atoms): 17 s on 16 vCPUs (AMD EPYC).", "rev-vdW-DF2 single point on a slab in our DFT code, with a search for lower electronic states, 3 runs (64 to 68 atoms): 11 to 490 s each on 16 vCPUs (AMD EPYC).", "r²SCAN+rVV10 single point on a slab in our DFT code, with a search for lower electronic states, 2 runs (64 to 68 atoms): 62 to 121 s each on 16 vCPUs (AMD EPYC).", "optB88-vdW single point on a slab in our DFT code, with a search for lower electronic states, 2 runs (64 to 68 atoms): 23 to 46 s each on 16 vCPUs (AMD EPYC).", "RPBE single point on a slab in our DFT code, with a search for lower electronic states, 2 runs (64 to 68 atoms): 15 to 32 s each on 16 vCPUs (AMD EPYC).", "searches for saddles and their ends with a learned potential, and not DFT (68 atoms): 29 s on one shared H100.", "rev-vdW-DF2 force constants of an adsorbate by finite differences in our DFT code (68 atoms): 300 s on 16 vCPUs (AMD EPYC)."]}